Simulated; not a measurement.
{"material": "amorphous Zn₇₇Ge₁₃Si₁₀ oxide", "nominal_atomic_percent": {"Ge": 5.83, "O": 55.16, "Si": 4.48, "Zn": 34.53}, "how_its_cells_were_made": "The learned potential PET-MAD-S 1.6 cooled 6 melts of about 100 atoms (starting temperature 2400 to 2700 K) at 53 to 60 K/ps, with its pressure corrected to DFT's, to 45% of their starting temperature, and then to 300 K in a few ps. VASP, in r²SCAN+rVV10 without spin, then relaxed each glass's atoms and volume at 0 K. Springs kept the hot anions from pairing. So fast a quench leaves more disorder than a real glass has, and the composition may really crystallise or unmix.", "cell": "Number 3 of 6. One cell's values scatter about the glass's.", "atoms_in_the_cell": {"Ge": 6, "O": 55, "Si": 4, "Zn": 35}, "structure": {"method": "A learned potential's quench, last relaxed in r²SCAN+rVV10 by our DFT code.", "cubic_cell_side_angstrom": 10.632, "positions_angstrom": {"Ge": [[2.99, 3.81, 10.02], [10.24, 7.67, 0.22], [8.71, 5.19, 5.79], [7.89, 8.78, 3.97], [7.39, 6.81, 9.61], [10.27, 2.76, 3.27]], "O": [[3.24, 2.78, 8.66], [0.82, 3.01, 4.52], [2.3, 7.66, 7.19], [2.16, 10.34, 7.97], [3.44, 7.64, 1.67], [6.31, 7.11, 0.32], [6.0, 2.3, 8.31], [8.66, 2.57, 3.93], [9.15, 6.57, 9.96], [9.01, 3.74, 6.77], [0.62, 9.41, 2.85], [2.4, 5.18, 3.29], [7.18, 8.17, 8.56], [1.08, 0.16, 5.56], [4.55, 1.83, 0.62], [4.17, 3.87, 4.9], [2.0, 5.27, 9.67], [9.11, 8.92, 0.66], [0.24, 1.3, 2.48], [4.41, 5.1, 7.61], [8.05, 10.26, 2.93], [4.2, 6.44, 4.8], [9.75, 9.19, 7.93], [3.22, 1.59, 6.31], [7.06, 5.18, 5.16], [7.11, 8.71, 5.54], [9.84, 5.22, 4.48], [1.6, 4.69, 6.6], [6.19, 1.07, 5.39], [7.03, 10.42, 10.28], [1.03, 8.25, 10.04], [6.53, 8.16, 2.91], [9.22, 7.69, 3.34], [2.58, 0.09, 0.83], [9.83, 3.77, 9.77], [8.74, 0.98, 7.71], [3.95, 9.29, 4.75], [3.34, 1.17, 3.07], [1.11, 7.41, 4.38], [5.0, 5.1, 2.63], [10.13, 3.91, 1.93], [9.6, 9.28, 5.04], [5.05, 10.14, 7.69], [5.99, 2.51, 3.07], [6.86, 3.25, 0.16], [7.79, 5.11, 2.12], [7.18, 5.34, 8.72], [4.1, 8.28, 9.66], [4.47, 4.67, 10.54], [0.27, 6.49, 1.39], [0.75, 1.82, 7.52], [10.08, 0.77, 10.46], [4.99, 10.13, 1.8], [1.93, 3.13, 0.61], [9.13, 6.41, 6.96]], "Si": [[3.93, 5.12, 3.86], [10.58, 8.48, 3.98], [3.91, 0.7, 1.59], [1.86, 0.83, 6.83]], "Zn": [[3.25, 3.6, 6.73], [5.71, 4.13, 8.96], [8.37, 8.19, 6.98], [9.88, 10.61, 6.49], [4.57, 1.98, 4.42], [0.22, 3.24, 6.37], [4.31, 6.63, 0.1], [6.85, 9.53, 1.37], [3.56, 8.93, 7.89], [7.19, 1.69, 6.93], [9.48, 5.79, 2.65], [9.83, 10.43, 1.71], [9.95, 2.01, 8.93], [0.91, 8.7, 8.12], [9.14, 4.95, 8.45], [4.5, 8.67, 3.04], [7.26, 1.2, 3.72], [5.47, 9.89, 5.77], [1.64, 0.44, 3.69], [6.33, 1.56, 10.18], [5.77, 9.29, 9.32], [6.4, 6.39, 2.17], [4.37, 1.31, 7.99], [5.43, 5.52, 6.11], [2.7, 8.91, 0.28], [5.38, 3.48, 1.45], [7.16, 3.95, 3.58], [8.53, 3.8, 0.7], [2.85, 7.83, 5.32], [1.9, 6.86, 2.44], [0.57, 4.59, 0.34], [2.5, 5.89, 7.9], [1.15, 5.13, 4.78], [8.85, 10.16, 9.42], [1.13, 1.38, 0.56]]}}, "density": {"method": "The volume that VASP's r²SCAN+rVV10 gave after the learned potential's quench.", "known_error": "It was 4% from the measured density (root mean square) in 45 oxide glasses and dense films.", "g_per_cm3": 5.13}, "thermal_conductivity": {"method": "Calculated by the harmonic theory of Allen and Feldman, in r²SCAN+rVV10 without spin, by our plane-wave PAW DFT code. That relaxed the cell's atoms again at its volume, to 0.003 eV/Å, and found its force constants by perturbation theory, at 500 eV and Γ. They were interpolated to 4×4×4 wavevectors, with the long-ranged forces of the Born charges. A mode's diffusivity sums its couplings to the others by the heat flux, and we gave that sum's delta function a Gaussian's standard deviation of 1 meV, which is four spacings of the lower half of the modes. The modes have Bose–Einstein statistics, and the structure is frozen at every temperature. Anharmonicity, the long free paths of sound waves, any electrons' heat and a film's interfaces are left out.", "known_error": "It usually reads low, and it failed its check on films. For about 55 bulk oxide glasses at room temperature, it gave a median 0.8 of the measured value, and 0.65 to 1.1 for eight in ten. About a quarter of those were measured as diffusivities, which we multiplied by our own heat capacities. For 19 oxide and nitride films the median was 0.8 too, but that range was 0.5 to 1.6, and it predicted the changes between one laboratory's films no better than assuming none. In–Zn and In–Ga–Zn oxides read 0.45 to 0.75, and no oxide of Hf or Zr could be checked. Other temperatures are nearly unchecked, and the cold values can be much lower still, as Si₃N₄'s was at 100 K.", "at_300_k_w_per_m_k": 0.725, "along_x_y_and_z_at_300_k_w_per_m_k": [0.735, 0.709, 0.732], "by_temperature_w_per_m_k": {"100 K": 0.448, "150 K": 0.567, "200 K": 0.642, "250 K": 0.692, "300 K": 0.725, "400 K": 0.766, "500 K": 0.788, "600 K": 0.802}}, "dielectric_response": {"method": "Perturbation theory in r²SCAN+rVV10 by our DFT code, on a shifted 2×2×2 mesh, with the ions' part from the harmonic modes at Γ. One soft mode can dominate that part in a cell.", "known_error": "These weren't themselves checked against measurements. In 356 oxide cells both constants were a median 2% above those of a method in VASP, whose static constant erred by about 25% against measured oxides. That one was 1.6 to 1.8 times too high for five of nine films with much La or Zr, and only 0.4 to 0.6 of the four highest measured constants, those of Nb₂O₅, SrTa₂O₆, LaLuO₃ and a bismuth borate.", "electronic_dielectric_constant": 3.68, "static_dielectric_constant": 10.7, "mean_born_charges_e": {"Ge": 3.27, "O": -1.93, "Si": 3.14, "Zn": 2.12}}, "run_times": ["r²SCAN+rVV10 relaxation, perturbation theory with a field and Allen–Feldman sums in our DFT code (100 atoms): 592 s on 16 vCPUs (AMD EPYC)."]}